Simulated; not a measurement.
{"formula": "MgAg14In", "space_group": "Amm2", "property": "orbital make-up of the electronic states", "method": {"name": "r²SCAN, with Löwdin's projections of the states", "program": "our DFT code", "known_error": "In our tests on 61 crystals, our DFT code and VASP agreed within 0.05 eV on a centre and 1 point on a share nine times in ten, but another choice of orbitals often changes a share by 10 to 60% of itself, and typically moves a centre by 0.1 eV, or by 0.3 for an early metal's d and 0.7 for a metal's p."}, "notes": ["Our DFT code projects the states on free atoms' orbitals, made orthogonal by Löwdin's method, and our own script averages over energy, so counts and shares are approximate.", "A shell's centre is the mean energy of the middle 80% of its filled states, over all its element's atoms, and its marks are the means around their 10% and 90% points. Its count includes its share of the bonds, so a formally empty shell has one too.", "Energies are from the Fermi level, and states are counted down to −12 eV, or −17 for In 5s and In 5p. A shell may have gaps between its marks, so its centre is a mean and needn't be a level. Weight in a distant band can pull a mark far out, and the centre too.", "Densities of states are of both spins, and are converged to about 5%, except beside narrow peaks and in dips. Those at the Fermi level are averaged over about 0.1 eV, so beside a steep edge they take in its tail.", "These states are calculated without spin–orbit coupling, which would split In 5p."], "caution": "Some of these results are doubtful; see the notes after them.", "structure": {"cell": {"a": 9.548, "b": 5.925, "c": 9.982}, "sites": [["Mg", "2a", 0, 0, 0], ["Ag", "2b", 0.5, 0, 0.1568], ["Ag", "2b", 0.5, 0, 0.6561], ["Ag", "4c", 0.2517, 0, 0.8266], ["Ag", "4c", 0.2525, 0, 0.326], ["Ag", "4d", 0, 0.2498, 0.2495], ["Ag", "4e", 0.5, 0.2499, 0.9065], ["Ag", "8f", 0.2526, 0.2474, 0.0769], ["In", "2a", 0, 0, 0.5009]], "relaxed_in": "r²SCAN", "starting_structure": "a calculated one from the Alexandria database"}, "values": {"filled_shells": {"Ag 4d": {"electrons_per_atom": 9.9, "centre_eV": -4.87, "lower_mark_eV": -6.2, "upper_mark_eV": -3.6}, "In 5s": {"electrons_per_atom": 1.5, "centre_eV": -6.09, "lower_mark_eV": -8.4, "upper_mark_eV": -1.4}, "In 5p": {"electrons_per_atom": 2.9, "centre_eV": -3.24, "lower_mark_eV": -6.4, "upper_mark_eV": -0.5}}, "states_at_the_fermi_level_per_eV_per_atom": 0.32, "mean_states_per_eV_per_atom_in_ranges_from_the_fermi_level": {"−1.5 to 0 eV": 0.26, "−0.3 to 0 eV": 0.27, "0 to 0.3 eV": 0.29, "0 to 1.5 eV": 0.26}, "shares_at_the_fermi_level_percent": {"In 5p": 12, "Ag 4d": 12, "In 5s": 2, "the rest": 73}, "states_at_the_fermi_level_per_eV_per_atom_of_its_element": {"Ag 4d": 0.046, "In 5s": 0.13, "In 5p": 0.64}}, "ground_state": {"method": "r²SCAN", "program": "our DFT code", "energy_above_hull_meV_per_atom": 16, "magnetic_order": "none"}, "notes_on_the_results": {"notes": ["Within 1.5 eV of the Fermi level the density of states, per eV and atom and averaged over about 0.1 eV, is highest (0.32) at the Fermi level. Within 1.5 eV of the Fermi level it is lowest (0.23) at −0.40 eV.", "The rest of the states lies in shells that aren't named, such as most elements' outer s, or in no orbital, as between the atoms. At the Fermi level it is so large that the named shells are a poor description. Most metals' empty p shells aren't projected on, so their neighbours' counts and shares take in part of that weight."]}, "run_times": {"this_property": ["Our DFT code, r²SCAN single point with density of states (16 atoms, 196 k-points, 1,183-point k-mesh for the density of states): 2.6 min on 16 vCPUs (Intel Xeon)."]}}